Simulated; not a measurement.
{"material": "amorphous SiO₂/largely crystalline HfO₂ with an oxide layer of 75% Al and 25% Ca", "family": "dipole layers between amorphous silica and largely crystalline hafnia", "design": {"dopant": "Ca", "codopant": "Al", "share": 75}, "added_cations_1e14_per_cm2": {"Al": 5.44, "Ca": 1.81}, "method": "Learned potentials made this structure. NEP89 quenched the two films, and PET-MAD relaxed them, and then, with every mass set to 25 u, melted the middle of the stack at 5000 K, held it at 3200 K for 4.5 ps, cooled it to 1400 K in 9 ps and then to 100 K, and relaxed it. r²SCAN at 500 eV (PAW, Γ point, dipole correction) then relaxed it for up to 12 steps, towards 0.12 eV/Å. Atoms tagged 0 stayed where the potentials put them, and those tagged 2 moved as one body. The undoped stacks' and crystalline oxides' values were calculated beforehand in the DFT code, with the same PAW files. A threshold shift is the vacuum step of a blank, which is the same stack with a layer of HfO₂, less this stack's.", "check_against_measurements": "This method missed its check: for six elements, differences between mean shifts were 0.32 V off, where 0.25 was allowed and predicting no change gives 0.44. That supports a large change's direction, and not its size. The other quantities are unchecked. Measured with Al alone, in other stacks: +40 mV for each 10¹⁴/cm² (Suarez-Segovia et al., IEEE Electron Device Letters), and +0.12 V for 0.56 nm of its oxide (Zheng et al., IEEE Transactions on Electron Devices, 2022). No measured shift was compared for Ca.", "limits": "There is no silicon channel, gate metal or fixed charge, and the layer was put at the interface by hand. The potentials have no explicit long-range electrostatics. PET-MAD's energies favour large dipoles more than r²SCAN's do, so it probably exaggerates differences between layers. The slab's free faces can set its gap. The melt's height is fixed by an assumed volume for each oxide, which the added thickness mostly repeats.", "note": "This is one small glass. Its step scatters from glass to glass by 0.6 to 1.2 V, depending on the layer, so only the mean of many is a prediction. A state's shares are as the DFT code divides it among the atoms, and another division would give other shares.", "zero_of_the_shifts": "The blank only adds HfO₂ to HfO₂, which should shift nothing, yet its vacuum step lies 0.26 ± 0.05 V from that of the stack with no layer, for an unknown cause. So the zero of these shifts is unsure by about that much, and those from the blank were mostly more negative than the measured ones. This layer's mean shift is negative from the blank and positive from the stack with no layer, so the calculation doesn't show which way it moves a threshold.", "threshold_shift_of_all_cells_V": {"mean": -0.211, "standard_error": 0.076, "cells": 126, "mean_from_the_stack_with_no_layer": 0.06}, "r2SCAN": {"vacuum_step_hafnia_less_silica_eV": -1.181, "slab_gap_eV": 4.428, "highest_filled_state_shares": {"O": 0.94, "Si": 0.0, "Hf": 0.05, "Al": 0.01, "Ca": 0.0}, "lowest_empty_state_shares": {"O": 0.4, "Si": 0.0, "Hf": 0.59, "Al": 0.0, "Ca": 0.0}, "threshold_shift_V": -0.521, "largest_force_left_eV_per_angstrom": 0.107, "dopants": {"Al": {"effective_coordination_number": 4.18, "oxygen_bond_angstrom": 1.799, "share_of_its_oxygens_on_Si": 0.26, "share_of_its_oxygens_on_Hf": 0.83}, "Ca": {"effective_coordination_number": 4.06, "oxygen_bond_angstrom": 2.318, "share_of_its_oxygens_on_Si": 0.33, "share_of_its_oxygens_on_Hf": 0.78}}, "Si_O_Si_bridges": 42, "oxygens_on_one_Si": 13, "O_O_bonds": 0}, "structure_from_the_learned_potentials": {"cell_angstrom": [10.5, 10.5, 28.0], "elements": "O O O O O Si Si Si Si O Si Si O O O O O O O O Si Si O O Si Si O O O O Si O O Si Si O O Si O O Si Si Si Si O Si O O O O O O Si Si O O O Si O O O O O Si O O O O O Si O O Hf O Hf Hf Hf Hf O O O O O O O O O O O Hf O O O O O O O O O O O O O O Hf Hf Hf O O O O O Hf Hf Hf O O O O O Hf Hf Hf Hf Hf Hf O Hf O Hf Hf O O O O O Hf Hf O O Hf O O O O Al O Al O Al Al Al Ca Al Ca O O O O O O O O", "tags": "0110100111100100111001010110001111000011111110111000011100000000001110012211112111212112212221211212122112122121212112121221222211221111212221121111111111111111111", "positions_angstrom": [[1.5, 6.109, 8.363], [8.041, 8.755, 12.109], [9.697, 10.332, 12.185], [9.453, 1.032, 5.036], [3.506, 9.859, 12.814], [4.208, 8.184, 6.041], [9.647, 2.476, 5.831], [2.585, 9.461, 11.52], [4.858, 0.35, 12.952], [3.604, 9.336, 10.268], [8.042, 4.726, 9.23], [3.072, 6.487, 8.229], [7.533, 4.379, 7.732], [1.275, 10.225, 10.996], [8.498, 3.562, 5.417], [2.8, 2.696, 7.355], [2.719, 1.67, 9.799], [7.933, 1.382, 11.997], [5.553, 7.755, 11.153], [9.347, 2.106, 7.394], [7.524, 4.675, 6.146], [8.122, 7.402, 13.067], [7.769, 8.031, 7.474], [0.312, 2.38, 11.758], [6.704, 9.218, 7.504], [10.48, 6.62, 8.672], [7.397, 7.646, 14.448], [3.265, 4.152, 5.271], [8.193, 6.123, 5.761], [9.105, 8.671, 5.234], [8.011, 10.381, 12.78], [3.809, 3.224, 12.38], [9.432, 0.623, 9.507], [5.066, 3.705, 11.523], [9.963, 10.041, 5.547], [0.976, 9.902, 5.028], [5.645, 8.907, 6.319], [2.952, 1.328, 8.22], [4.988, 3.052, 10.041], [4.875, 0.944, 11.404], [6.254, 6.293, 11.158], [4.722, 8.261, 9.843], [7.902, 2.995, 11.862], [2.974, 3.378, 13.725], [9.522, 5.374, 9.077], [2.338, 2.895, 5.798], [6.392, 3.38, 12.318], [3.825, 6.885, 9.608], [6.935, 5.815, 9.782], [3.351, 7.867, 7.394], [0.69, 3.065, 5.666], [9.98, 10.101, 7.169], [4.397, 5.188, 5.909], [4.377, 1.526, 10.004], [5.802, 8.895, 8.849], [8.08, 3.492, 10.291], [5.934, 4.643, 5.706], [2.359, 10.478, 5.643], [3.961, 5.355, 7.477], [3.424, 9.337, 5.221], [2.252, 0.192, 7.275], [2.692, 1.472, 5.048], [4.458, 0.77, 8.483], [8.807, 7.499, 6.368], [10.143, 7.243, 7.231], [4.354, 6.725, 5.294], [10.339, 7.711, 9.844], [8.829, 3.812, 12.878], [4.953, 5.337, 11.522], [9.003, 0.622, 7.951], [7.481, 0.161, 7.521], [6.326, 10.259, 13.123], [3.956, 4.97, 22.543], [5.106, 3.219, 22.968], [7.997, 1.254, 18.745], [2.881, 4.954, 18.878], [8.305, 8.675, 18.926], [10.338, 8.497, 11.628], [10.356, 3.229, 22.972], [1.805, 10.294, 19.212], [6.445, 8.101, 17.044], [1.438, 8.02, 17.202], [2.664, 3.227, 22.919], [8.705, 9.316, 16.888], [5.427, 4.971, 21.154], [9.663, 4.376, 17.763], [9.277, 6.809, 18.904], [5.426, 8.472, 21.152], [10.353, 10.228, 22.967], [2.768, 0.819, 15.489], [7.911, 10.226, 22.918], [7.953, 8.476, 20.96], [5.427, 1.474, 21.149], [6.509, 5.201, 17.408], [2.661, 10.224, 22.915], [9.385, 1.653, 17.335], [1.509, 6.641, 19.356], [2.705, 1.479, 20.96], [1.489, 3.3, 19.333], [2.704, 8.478, 20.955], [1.873, 4.575, 13.324], [5.103, 10.223, 22.965], [5.101, 6.721, 22.967], [9.342, 6.844, 16.214], [5.353, 10.029, 17.244], [1.292, 10.229, 21.442], [2.54, 1.713, 18.692], [7.954, 4.975, 20.962], [10.352, 6.725, 22.968], [1.858, 8.062, 11.975], [7.909, 6.729, 22.918], [6.599, 1.135, 17.215], [6.545, 3.223, 21.442], [9.758, 0.233, 15.78], [1.295, 3.229, 21.444], [4.318, 9.305, 18.654], [6.788, 6.784, 19.373], [7.956, 1.478, 20.961], [6.743, 10.075, 19.182], [7.913, 3.226, 22.919], [0.14, 6.287, 17.517], [3.954, 8.472, 22.54], [9.204, 8.476, 22.546], [7.996, 5.016, 18.791], [6.541, 6.723, 21.443], [9.207, 4.975, 22.546], [2.66, 6.728, 22.911], [3.959, 1.472, 22.543], [9.981, 2.078, 15.002], [0.108, 3.266, 13.491], [6.542, 10.224, 21.442], [0.176, 8.478, 21.156], [4.05, 6.605, 18.428], [7.21, 3.166, 19.192], [3.654, 9.416, 15.88], [1.507, 1.928, 16.884], [9.208, 1.478, 22.547], [2.588, 8.431, 18.854], [0.177, 1.482, 21.156], [2.705, 4.973, 20.958], [1.29, 6.727, 21.439], [2.366, 6.864, 14.832], [0.485, 4.312, 15.417], [0.175, 4.977, 21.154], [7.331, 6.203, 12.322], [2.173, 8.416, 15.651], [9.303, 10.249, 19.309], [10.43, 3.025, 16.613], [2.012, 2.121, 14.039], [5.732, 6.711, 17.964], [10.406, 0.926, 10.955], [2.065, 5.158, 15.36], [5.469, 3.097, 17.002], [7.991, 7.916, 16.012], [3.08, 6.413, 12.694], [8.513, 10.333, 14.359], [3.963, 3.311, 18.615], [4.438, 1.215, 14.271], [9.735, 7.16, 12.973], [1.158, 9.948, 15.286], [3.568, 4.077, 15.073], [1.962, 5.254, 17.147], [3.927, 1.131, 17.153]]}, "structure_after_r2SCAN": {"cell_angstrom": [10.5, 10.5, 28.0], "elements": "O O O O O Si Si Si Si O Si Si O O O O O O O O Si Si O O Si Si O O O O Si O O Si Si O O Si O O Si Si Si Si O Si O O O O O O Si Si O O O Si O O O O O Si O O O O O Si O O Hf O Hf Hf Hf Hf O O O O O O O O O O O Hf O O O O O O O O O O O O O O Hf Hf Hf O O O O O Hf Hf Hf O O O O O Hf Hf Hf Hf Hf Hf O Hf O Hf Hf O O O O O Hf Hf O O Hf O O O O Al O Al O Al Al Al Ca Al Ca O O O O O O O O", "tags": "0110100111100100111001010110001111000011111110111000011100000000001110012211112111212112212221211212122112122121212112121221222211221111212221121111111111111111111", "positions_angstrom": [[1.5, 6.109, 8.363], [8.085, 8.661, 12.047], [9.702, 10.278, 12.131], [9.453, 1.032, 5.036], [3.53, 9.744, 12.79], [4.208, 8.184, 6.041], [9.647, 2.476, 5.831], [2.6, 9.365, 11.499], [4.878, 0.239, 12.914], [3.615, 9.278, 10.248], [8.059, 4.698, 9.224], [3.072, 6.487, 8.229], [7.533, 4.379, 7.732], [1.3, 10.15, 10.996], [8.498, 3.562, 5.417], [2.8, 2.696, 7.355], [2.717, 1.665, 9.798], [7.92, 1.31, 11.958], [5.592, 7.712, 11.142], [9.347, 2.106, 7.394], [7.524, 4.675, 6.146], [8.15, 7.323, 13.032], [7.769, 8.031, 7.474], [0.33, 2.311, 11.719], [6.704, 9.218, 7.504], [10.476, 6.596, 8.662], [7.383, 7.58, 14.387], [3.265, 4.152, 5.271], [8.193, 6.123, 5.761], [9.105, 8.671, 5.234], [8.023, 10.297, 12.715], [3.824, 3.168, 12.342], [9.443, 0.609, 9.495], [5.094, 3.654, 11.514], [9.963, 10.041, 5.547], [0.976, 9.902, 5.028], [5.645, 8.907, 6.319], [2.952, 1.328, 8.22], [5.018, 3.005, 10.032], [4.856, 0.877, 11.388], [6.284, 6.248, 11.139], [4.752, 8.221, 9.84], [7.908, 2.923, 11.841], [2.978, 3.239, 13.688], [9.545, 5.328, 9.058], [2.338, 2.895, 5.798], [6.403, 3.308, 12.323], [3.856, 6.848, 9.598], [6.96, 5.8, 9.755], [3.351, 7.867, 7.394], [0.69, 3.065, 5.666], [9.98, 10.101, 7.169], [4.397, 5.188, 5.909], [4.373, 1.499, 10.004], [5.818, 8.882, 8.852], [8.082, 3.463, 10.282], [5.934, 4.643, 5.706], [2.359, 10.478, 5.643], [3.961, 5.355, 7.477], [3.424, 9.337, 5.221], [2.252, 0.192, 7.275], [2.692, 1.472, 5.048], [4.458, 0.77, 8.483], [8.807, 7.499, 6.368], [10.143, 7.243, 7.231], [4.354, 6.725, 5.294], [10.318, 7.671, 9.842], [8.836, 3.713, 12.88], [4.988, 5.284, 11.5], [9.003, 0.622, 7.951], [7.481, 0.161, 7.521], [6.343, 10.131, 13.022], [3.956, 4.746, 22.466], [5.106, 2.995, 22.891], [7.991, 1.044, 18.67], [2.887, 4.742, 18.808], [8.31, 8.46, 18.858], [10.356, 8.437, 11.625], [10.356, 3.005, 22.895], [1.805, 10.074, 19.131], [6.438, 7.887, 16.985], [1.423, 7.829, 17.13], [2.664, 3.003, 22.842], [8.702, 9.138, 16.811], [5.426, 4.747, 21.077], [9.66, 4.171, 17.698], [9.281, 6.597, 18.838], [5.425, 8.248, 21.074], [10.352, 10.004, 22.89], [2.779, 0.641, 15.424], [7.91, 10.002, 22.84], [7.952, 8.252, 20.883], [5.427, 1.25, 21.072], [6.509, 4.988, 17.326], [2.661, 10.0, 22.837], [9.384, 1.464, 17.272], [1.505, 6.42, 19.279], [2.705, 1.255, 20.882], [1.49, 3.081, 19.249], [2.703, 8.254, 20.878], [1.871, 4.443, 13.313], [5.103, 9.999, 22.887], [5.1, 6.497, 22.89], [9.31, 6.634, 16.147], [5.355, 9.816, 17.195], [1.291, 10.005, 21.364], [2.547, 1.502, 18.619], [7.954, 4.751, 20.885], [10.352, 6.501, 22.891], [1.878, 7.963, 11.944], [7.909, 6.505, 22.84], [6.598, 0.927, 17.143], [6.544, 2.999, 21.365], [9.761, 0.061, 15.721], [1.294, 3.005, 21.366], [4.314, 9.084, 18.591], [6.783, 6.562, 19.293], [7.956, 1.254, 20.884], [6.74, 9.864, 19.1], [7.913, 3.002, 22.842], [0.128, 6.085, 17.444], [3.954, 8.248, 22.463], [9.204, 8.252, 22.468], [7.986, 4.804, 18.716], [6.54, 6.499, 21.366], [9.207, 4.751, 22.469], [2.66, 6.504, 22.833], [3.959, 1.248, 22.466], [9.985, 1.912, 14.942], [0.107, 3.144, 13.476], [6.542, 10.0, 21.365], [0.175, 8.254, 21.078], [4.057, 6.384, 18.359], [7.215, 2.953, 19.117], [3.654, 9.223, 15.808], [1.503, 1.723, 16.81], [9.208, 1.254, 22.469], [2.583, 8.218, 18.782], [0.177, 1.258, 21.078], [2.705, 4.749, 20.88], [1.289, 6.503, 21.362], [2.366, 6.698, 14.784], [0.484, 4.147, 15.391], [0.175, 4.753, 21.076], [7.374, 6.113, 12.286], [2.161, 8.25, 15.592], [9.297, 10.034, 19.24], [10.434, 2.833, 16.567], [2.037, 1.963, 13.975], [5.731, 6.488, 17.888], [10.443, 0.862, 10.92], [2.067, 4.997, 15.312], [5.478, 2.894, 16.886], [7.984, 7.734, 15.964], [3.077, 6.284, 12.662], [8.518, 10.213, 14.29], [3.966, 3.102, 18.533], [4.478, 1.086, 14.245], [9.766, 7.097, 12.983], [1.161, 9.772, 15.203], [3.573, 3.915, 15.042], [1.966, 5.067, 17.086], [3.928, 0.917, 17.093]]}, "run_times": ["melt and quench of 2 cells with the learned potential PET-MAD, 64 runs (163 atoms): 1,989 to 5,285 s each on 4 vCPUs (AMD EPYC, Intel Xeon).", "r²SCAN relaxation, 127 runs (163 atoms): 100 to 832 s each on 16 vCPUs (AMD EPYC, Intel Xeon).", "HSE06 single point, 4 runs (163 atoms): 403 to 799 s each on 16 vCPUs (AMD EPYC, Intel Xeon)."]}